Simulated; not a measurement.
{"material": "amorphous SiO₂/largely crystalline HfO₂ with an oxide layer of 50% Mg and 50% Zr", "family": "dipole layers between amorphous silica and largely crystalline hafnia", "design": {"dopant": "Zr", "codopant": "Mg", "share": 50}, "added_cations_1e14_per_cm2": {"Mg": 3.63, "Zr": 3.63}, "method": "Learned potentials made this structure. NEP89 quenched the two films, and PET-MAD relaxed them, and then, with every mass set to 25 u, melted the middle of the stack at 5000 K, held it at 3200 K for 4.5 ps, cooled it to 1400 K in 9 ps and then to 100 K, and relaxed it. r²SCAN at 500 eV (PAW, Γ point, dipole correction) then relaxed it for up to 12 steps, towards 0.12 eV/Å. Atoms tagged 0 stayed where the potentials put them, and those tagged 2 moved as one body. The undoped stacks' and crystalline oxides' values were calculated beforehand in the DFT code, with the same PAW files. A threshold shift is the vacuum step of a blank, which is the same stack with a layer of HfO₂, less this stack's.", "check_against_measurements": "This method missed its check: for six elements, differences between mean shifts were 0.32 V off, where 0.25 was allowed and predicting no change gives 0.44. That supports a large change's direction, and not its size. The other quantities are unchecked. No measured shift was compared for Zr.", "limits": "There is no silicon channel, gate metal or fixed charge, and the layer was put at the interface by hand. The potentials have no explicit long-range electrostatics. PET-MAD's energies favour large dipoles more than r²SCAN's do, so it probably exaggerates differences between layers. The slab's free faces can set its gap. The melt's height is fixed by an assumed volume for each oxide, which the added thickness mostly repeats.", "note": "This is one small glass. Its step scatters from glass to glass by 0.6 to 1.2 V, depending on the layer, so only the mean of many is a prediction. A state's shares are as the DFT code divides it among the atoms, and another division would give other shares.", "zero_of_the_shifts": "The blank only adds HfO₂ to HfO₂, which should shift nothing, yet its vacuum step lies 0.26 ± 0.05 V from that of the stack with no layer, for an unknown cause. So the zero of these shifts is unsure by about that much, and those from the blank were mostly more negative than the measured ones. This layer's mean shift is negative from the blank and positive from the stack with no layer, so the calculation doesn't show which way it moves a threshold.", "threshold_shift_of_all_cells_V": {"mean": -0.186, "standard_error": 0.068, "cells": 127, "mean_from_the_stack_with_no_layer": 0.075}, "r2SCAN": {"vacuum_step_hafnia_less_silica_eV": 0.228, "slab_gap_eV": 3.827, "highest_filled_state_shares": {"O": 0.95, "Si": 0.0, "Hf": 0.05, "Mg": 0.0, "Zr": 0.0}, "lowest_empty_state_shares": {"O": 0.67, "Si": 0.22, "Hf": 0.0, "Mg": 0.07, "Zr": 0.03}, "threshold_shift_V": -1.593, "largest_force_left_eV_per_angstrom": 0.11, "dopants": {"Mg": {"effective_coordination_number": 3.64, "oxygen_bond_angstrom": 1.953, "share_of_its_oxygens_on_Si": 0.75, "share_of_its_oxygens_on_Hf": 0.31}, "Zr": {"effective_coordination_number": 5.14, "oxygen_bond_angstrom": 2.059, "share_of_its_oxygens_on_Si": 0.48, "share_of_its_oxygens_on_Hf": 0.62}}, "Si_O_Si_bridges": 40, "oxygens_on_one_Si": 16, "O_O_bonds": 0}, "structure_from_the_learned_potentials": {"cell_angstrom": [10.5, 10.5, 29.0], "elements": "O O O O O Si Si O Si Si Si Si O O O O O O Si O O O Si O Si Si O Si Si O O O O O O Si O O O O Si O O O O Si Si Si O O O Si Si Si O O O O O O O Si O O O Si O O Si Si O O Hf O O O Hf Hf O O O O Hf O O Hf O O Hf O Hf O O O Hf O O O O O Hf Hf O O O O O O O Hf O O O O O O O Hf Hf Hf Hf O O O O O Hf O O Hf Hf O O Hf Hf O O Hf Hf O Hf Hf O O O O Mg O Mg O Zr O Mg O O Zr Zr Zr O Mg O O O O", "tags": "00011101110100101100001110110011101000110001010010101100001001111000111112211211212111211122221112222112222221121112112221112222221211211211122111111111111111111111", "positions_angstrom": [[0.65, 7.372, 8.84], [7.923, 1.244, 9.069], [8.606, 9.774, 6.056], [5.793, 2.551, 13.789], [3.129, 0.579, 10.829], [7.716, 7.115, 10.173], [7.054, 9.508, 6.498], [7.983, 5.789, 11.078], [8.223, 2.819, 9.406], [8.413, 4.242, 11.348], [3.577, 5.791, 7.431], [2.6, 9.534, 11.071], [9.646, 9.429, 8.363], [1.666, 3.479, 5.504], [9.111, 8.024, 10.462], [0.365, 2.667, 7.602], [1.029, 4.133, 13.404], [4.421, 3.982, 10.712], [6.63, 6.561, 7.234], [2.725, 1.775, 7.125], [2.504, 6.864, 6.831], [7.392, 6.573, 8.678], [1.418, 1.511, 15.979], [0.936, 1.26, 11.825], [6.266, 1.249, 14.77], [6.426, 0.661, 8.806], [5.742, 0.203, 10.2], [1.442, 5.603, 12.778], [10.016, 9.482, 6.795], [9.395, 3.806, 5.731], [9.45, 3.509, 10.268], [0.143, 6.461, 12.519], [4.605, 7.969, 14.212], [0.58, 0.2, 6.612], [6.513, 8.079, 10.664], [1.262, 1.297, 7.615], [8.175, 3.65, 8.044], [7.003, 2.709, 5.804], [7.161, 3.272, 10.666], [2.076, 3.07, 10.086], [0.353, 3.848, 6.455], [1.536, 0.612, 9.044], [5.041, 6.431, 7.522], [6.882, 7.959, 16.124], [3.737, 4.37, 6.685], [3.74, 6.735, 14.793], [5.783, 1.675, 6.114], [3.136, 2.977, 6.12], [10.143, 9.772, 13.065], [4.432, 2.27, 5.387], [2.297, 9.62, 12.706], [7.929, 3.869, 6.457], [2.987, 4.488, 10.255], [1.848, 1.526, 10.459], [6.676, 9.743, 8.071], [6.801, 7.912, 6.329], [5.627, 1.62, 7.748], [6.175, 0.134, 5.672], [5.043, 6.499, 18.007], [0.434, 5.36, 7.072], [0.163, 8.031, 6.378], [10.394, 8.571, 9.556], [1.108, 9.11, 10.527], [8.619, 3.863, 12.859], [3.924, 8.687, 10.689], [0.928, 6.899, 7.285], [2.892, 5.455, 8.862], [7.207, 5.324, 6.347], [5.452, 9.274, 11.013], [0.935, 0.128, 13.073], [2.314, 5.392, 11.427], [7.471, 0.275, 14.303], [10.172, 2.536, 18.24], [1.502, 0.157, 21.6], [10.247, 8.262, 23.61], [6.806, 6.551, 19.938], [8.54, 6.745, 15.724], [3.25, 1.574, 22.084], [10.163, 7.799, 16.234], [10.336, 1.331, 19.896], [6.751, 0.204, 23.555], [8.497, 8.902, 18.128], [10.248, 6.822, 22.087], [7.58, 4.919, 15.302], [8.089, 7.698, 13.863], [8.496, 5.135, 19.431], [4.998, 7.937, 21.797], [1.542, 8.854, 18.018], [1.501, 10.375, 19.423], [3.076, 7.218, 16.188], [4.999, 9.41, 23.185], [8.51, 5.408, 21.601], [3.249, 0.204, 23.557], [8.496, 7.934, 21.799], [3.435, 2.604, 18.08], [3.094, 1.342, 19.746], [10.188, 5.43, 15.432], [6.745, 8.263, 23.613], [4.999, 2.688, 21.793], [6.75, 5.453, 23.556], [4.999, 4.16, 23.184], [1.509, 5.034, 19.473], [3.23, 9.288, 19.779], [10.252, 5.453, 23.56], [3.249, 5.455, 23.558], [3.25, 8.264, 23.611], [8.51, 0.157, 21.601], [1.501, 5.407, 21.601], [10.251, 0.202, 23.558], [10.26, 7.853, 18.315], [6.724, 3.99, 19.606], [8.499, 2.685, 21.798], [1.374, 6.309, 17.954], [10.294, 9.311, 19.802], [3.425, 4.059, 19.531], [1.498, 7.935, 21.8], [8.411, 6.407, 17.808], [3.279, 7.76, 18.26], [3.248, 6.824, 22.086], [6.747, 6.824, 22.087], [1.499, 9.41, 23.186], [3.223, 6.546, 19.924], [10.205, 4.017, 19.719], [5.167, 3.814, 17.468], [5.004, 0.161, 21.6], [10.251, 3.013, 23.608], [8.5, 9.408, 23.186], [6.747, 3.014, 23.61], [1.502, 2.685, 21.797], [1.502, 4.159, 23.186], [8.499, 10.362, 19.529], [3.251, 3.013, 23.61], [4.914, 9.005, 17.95], [5.086, 5.193, 19.475], [6.748, 1.575, 22.085], [10.168, 6.539, 19.922], [6.678, 9.314, 19.763], [8.502, 4.159, 23.185], [4.945, 10.393, 19.494], [6.798, 1.31, 19.968], [6.854, 2.418, 18.227], [10.25, 1.572, 22.084], [5.0, 5.41, 21.599], [1.095, 0.904, 17.502], [5.059, 1.315, 18.081], [6.686, 2.163, 16.062], [9.604, 8.012, 12.661], [8.508, 1.186, 18.02], [1.202, 6.6, 15.947], [5.518, 9.655, 12.556], [9.904, 3.838, 14.455], [1.51, 3.468, 18.098], [5.543, 2.993, 11.837], [0.067, 2.466, 15.844], [8.52, 3.695, 17.876], [6.59, 8.94, 14.372], [6.665, 7.89, 18.265], [5.875, 4.046, 15.492], [2.87, 2.184, 16.149], [3.875, 9.773, 13.865], [1.468, 0.651, 14.549], [5.105, 0.146, 15.017], [4.589, 5.366, 14.797], [2.323, 6.397, 13.969]]}, "structure_after_r2SCAN": {"cell_angstrom": [10.5, 10.5, 29.0], "elements": "O O O O O Si Si O Si Si Si Si O O O O O O Si O O O Si O Si Si O Si Si O O O O O O Si O O O O Si O O O O Si Si Si O O O Si Si Si O O O O O O O Si O O O Si O O Si Si O O Hf O O O Hf Hf O O O O Hf O O Hf O O Hf O Hf O O O Hf O O O O O Hf Hf O O O O O O O Hf O O O O O O O Hf Hf Hf Hf O O O O O Hf O O Hf Hf O O Hf Hf O O Hf Hf O Hf Hf O O O O Mg O Mg O Zr O Mg O O Zr Zr Zr O Mg O O O O", "tags": "00011101110100101100001110110011101000110001010010101100001001111000111112211211212111211122221112222112222221121112112221112222221211211211122111111111111111111111", "positions_angstrom": [[0.65, 7.372, 8.84], [7.923, 1.244, 9.069], [8.606, 9.774, 6.056], [5.601, 2.602, 13.651], [3.089, 0.6, 10.847], [7.636, 7.148, 10.176], [7.054, 9.508, 6.498], [7.843, 5.817, 11.077], [8.182, 2.826, 9.403], [8.254, 4.266, 11.316], [3.577, 5.791, 7.431], [2.524, 9.552, 11.055], [9.646, 9.429, 8.363], [1.666, 3.479, 5.504], [9.036, 8.038, 10.422], [0.365, 2.667, 7.602], [0.66, 4.2, 13.28], [4.334, 4.043, 10.739], [6.63, 6.561, 7.234], [2.725, 1.775, 7.125], [2.504, 6.864, 6.831], [7.392, 6.573, 8.678], [1.356, 1.735, 15.785], [0.879, 1.333, 11.743], [6.132, 1.34, 14.634], [6.426, 0.661, 8.806], [5.665, 0.232, 10.146], [1.214, 5.621, 12.68], [10.016, 9.482, 6.795], [9.395, 3.806, 5.731], [9.358, 3.54, 10.301], [0.006, 6.591, 12.374], [4.44, 8.059, 13.988], [0.58, 0.2, 6.612], [6.425, 8.128, 10.623], [1.262, 1.297, 7.615], [8.175, 3.65, 8.044], [7.003, 2.709, 5.804], [7.038, 3.303, 10.543], [2.056, 3.074, 9.994], [0.353, 3.848, 6.455], [1.536, 0.612, 9.044], [5.041, 6.431, 7.522], [6.71, 8.062, 15.921], [3.737, 4.37, 6.685], [3.578, 6.841, 14.6], [5.783, 1.675, 6.114], [3.136, 2.977, 6.12], [10.009, 9.935, 12.989], [4.432, 2.27, 5.387], [2.171, 9.655, 12.669], [7.929, 3.869, 6.457], [2.908, 4.505, 10.244], [1.835, 1.553, 10.426], [6.676, 9.743, 8.071], [6.801, 7.912, 6.329], [5.627, 1.62, 7.748], [6.175, 0.134, 5.672], [4.883, 6.678, 17.765], [0.434, 5.36, 7.072], [0.163, 8.031, 6.378], [10.351, 8.548, 9.555], [1.032, 9.137, 10.515], [8.322, 3.817, 12.81], [3.826, 8.704, 10.605], [0.928, 6.899, 7.285], [2.892, 5.455, 8.862], [7.207, 5.324, 6.347], [5.339, 9.31, 10.952], [0.842, 0.223, 12.991], [2.123, 5.365, 11.359], [7.322, 0.368, 14.128], [10.044, 2.724, 18.032], [1.352, 0.336, 21.346], [10.096, 8.441, 23.356], [6.656, 6.722, 19.685], [8.391, 6.877, 15.536], [3.099, 1.753, 21.829], [10.004, 7.967, 15.962], [10.21, 1.495, 19.647], [6.601, 0.383, 23.3], [8.344, 9.084, 17.864], [10.097, 7.001, 21.832], [7.48, 5.006, 15.084], [7.933, 7.81, 13.666], [8.355, 5.308, 19.201], [4.848, 8.116, 21.542], [1.394, 9.043, 17.761], [1.372, 10.539, 19.2], [2.914, 7.424, 15.953], [4.849, 9.589, 22.93], [8.36, 5.587, 21.346], [3.098, 0.383, 23.302], [8.345, 8.113, 21.544], [3.27, 2.77, 17.86], [2.966, 1.512, 19.525], [10.03, 5.568, 15.29], [6.595, 8.442, 23.358], [4.848, 2.867, 21.538], [6.6, 5.632, 23.301], [4.849, 4.338, 22.929], [1.363, 5.226, 19.231], [3.091, 9.448, 19.544], [10.101, 5.632, 23.306], [3.099, 5.634, 23.304], [3.099, 8.443, 23.356], [8.36, 0.336, 21.346], [1.351, 5.586, 21.346], [10.101, 0.381, 23.304], [10.116, 8.038, 18.066], [6.584, 4.165, 19.364], [8.349, 2.864, 21.544], [1.216, 6.494, 17.71], [10.149, 9.478, 19.543], [3.291, 4.229, 19.271], [1.348, 8.114, 21.545], [8.266, 6.581, 17.58], [3.135, 7.948, 18.028], [3.097, 7.004, 21.831], [6.596, 7.003, 21.832], [1.349, 9.588, 22.931], [3.064, 6.713, 19.668], [10.06, 4.191, 19.492], [5.048, 3.984, 17.223], [4.853, 0.34, 21.345], [10.1, 3.192, 23.353], [8.349, 9.587, 22.931], [6.597, 3.193, 23.355], [1.351, 2.864, 21.542], [1.351, 4.338, 22.931], [8.354, 10.526, 19.28], [3.101, 3.192, 23.355], [4.765, 9.192, 17.706], [4.945, 5.369, 19.231], [6.598, 1.754, 21.83], [10.018, 6.716, 19.663], [6.531, 9.485, 19.522], [8.352, 4.338, 22.93], [4.8, 10.574, 19.248], [6.654, 1.473, 19.712], [6.726, 2.589, 18.008], [10.1, 1.751, 21.829], [4.85, 5.589, 21.344], [1.154, 1.13, 17.315], [4.911, 1.506, 17.839], [6.611, 2.297, 15.864], [9.525, 8.157, 12.618], [8.391, 1.365, 17.788], [1.049, 6.743, 15.732], [5.349, 9.779, 12.46], [9.565, 3.945, 14.442], [1.361, 3.683, 17.856], [5.445, 2.943, 11.734], [-0.072, 2.568, 15.691], [8.397, 3.874, 17.628], [6.437, 9.038, 14.195], [6.512, 8.064, 18.041], [5.73, 4.156, 15.284], [2.763, 2.505, 15.861], [3.684, 9.883, 13.888], [1.424, 0.775, 14.428], [4.986, 0.241, 14.948], [4.472, 5.506, 14.629], [2.151, 6.392, 13.843]]}, "run_times": ["melt and quench of 2 cells with the learned potential PET-MAD, 64 runs (164 atoms): 2,145 to 4,724 s each on 4 vCPUs (AMD EPYC, Intel Xeon).", "r²SCAN relaxation, 127 runs (164 atoms): 98 to 1,416 s each on 16 vCPUs (AMD EPYC, Intel Xeon).", "HSE06 single point, 4 runs (164 atoms): 370 to 740 s each on 16 vCPUs (AMD EPYC, Intel Xeon)."]}